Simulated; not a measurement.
{"formula": "SrIrIn", "space_group": "C2/m", "property": "Mössbauer parameters", "of": {"nucleus": "193Ir"}, "method": {"name": "r²SCAN", "program": "dft", "known_error": "These runs use's own PAW data, which differ from the ground state's."}, "notes": ["Spin–orbit coupling is left out, which can move the gradients at and beside Ir and In. In our tests it moved some heavy elements' by next to nothing, and Bi's in Bi₂Se₃ by over half."], "caution": "The crystal's structure or ground state is in some doubt; see the notes after the results.", "structure": {"cell": {"a": 11.387, "b": 4.446, "c": 7.675, "beta": 129.36}, "sites": [["Sr", "4i", 0.0726, 0, 0.3209], ["Ir", "4i", 0.369, 0, 0.3213], ["In", "4i", 0.3052, 0, 0.9052]], "relaxed_in": "r²SCAN", "starting_structure": "a guess, made by putting other elements into another crystal's structure, and relaxing or resizing it with learned potentials"}, "values": {"sites": {"Ir": {"isomer_shift_mm_per_s": 1.32, "quadrupole_splitting_mm_per_s": 0.81, "Vzz_1e21_V_per_m2": 5.16, "asymmetry": 0.33, "Vzz_axis": "towards a neighbouring Ir"}}}, "ground_state": {"method": "r²SCAN", "program": "dft", "energy_above_hull_meV_per_atom": 13, "magnetic_order": "none"}, "notes_on_the_results": {"notes": ["The parameters are for atoms at rest. Velocities are for the γ ray of 73 keV. The splitting has the sign of eQVzz, for the ground level's tabulated quadrupole moment Q of +751 mb (Stone, IAEA, INDC(NDS)-0833, 2021).", "By Löwdin's projections in the DFT code, Ir's d orbitals hold 8.15 electrons, and dxy + dx²−y² − (dxz + dyz)/2 − dz² is +0.29, with z along the axis of Vzz. These counts move charge from anions to cations, so they compare only between sites with like neighbours, and to about 0.03 electron. A positive imbalance makes Vzz more positive, but uneven p orbitals, which aren't counted, often outweigh it.", "The isomer shift is against Ir metal, from the density at the nucleus by a straight line that is fitted to the measured shifts of 7 sites. So few sites make the known error itself unsure, and five of them are complex ions, which we calculated in salts of our own choice.", "The remaining notes are on the crystal's structure and ground state.", "Learned potentials relaxed some other structures of this formula and put them higher, and DFT didn't calculate them, so one may still be lower."]}, "run_times": {"this_property": ["r²SCAN single point with electric field gradients (6 atoms, 2,673 k-points): 99 s on 4 vCPUs (Intel Xeon).", "r²SCAN single point with electric field gradients on a coarser k-mesh as a check (6 atoms, 1,323 k-points): 74 s on 4 vCPUs (Intel Xeon).", "r²SCAN single point (6 atoms, 672 k-points): 32 s on 4 vCPUs (AMD EPYC).", "Together these used 14 vCPU-minutes."]}}